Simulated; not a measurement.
{"property": "XPS core-level shifts at a defect", "host": "silicon", "formula": "Si", "space_group": "Fd-3m", "defect": "S on a site of Si next to Te on a site of Si", "symbol": "S_Si–Te_Si(0)", "charge": 0, "series": ["Core-level shifts of S in silicon", "Core-level shifts of Te in silicon", "Core-level shifts of the host's atoms around a guest on a site of Si next to Te on a site of Si in silicon"], "method": "Every value is calculated by DFT, and not measured, in the plane-wave PAW program VASP 6.6.1. The cell has 216 sites, on a lattice from r²SCAN in our DFT code, with one mean-value k-point, a cutoff of 320 eV and the PAW files S_GW, Si_GW and Te_GW. The start is the lowest state of this charge in an earlier search of many sites, shapes and spins, in r²SCAN and HSE06. Its relaxation is in the meta-GGA r²SCAN, as a closed shell. That state's bonds, charges and core levels are used to choose at most three atoms, within 5.5 Å of the defect. On that structure, r²SCAN, the screened hybrid HSE06 and the GGA PBEsol give each one's binding energy as the difference of two total energies (ΔSCF), without and with a whole core hole. Its electron leaves the cell, the valence electrons relax, and the atoms and the other core electrons are held. The hole has no spin, and there is no spin–orbit coupling. Such an energy holds a constant of the PAW file, so only its shift is given, from a reference in the same supercell. Our own code aligns each cell with the perfect one by its far atoms' core levels, and takes out the potential of a charged defect's images, as Kumagai and Oba's point charges (Phys. Rev. B 89, 195205) in the crystal's calculated static permittivity. The warm-ups start from neutral atoms' density, which in a charged cell draws a harmless warning from VASP's mixer (BRMIX).", "definitions": "A positive shift is to a higher binding energy. It's that between two peaks of one sample, with one Fermi level, in the limit of few defects. A defect that moves the Fermi level also moves all the peaks together, which isn't counted. A charged defect's own potential is counted, with no screening by free carriers or by a nearby defect of the other sign. The initial-state part is from the Kohn–Sham core level in the ground state, and the screening part is the rest, which is negative where the electrons screen the hole better than at the reference. The final state is the one that an SCF with a closed shell reached, and there are no satellites, widths or intensities. Few atoms lie beside a dilute defect, so a shift doesn't show that its peak could be seen. A small v is a vacancy.", "lab_check": "This method missed its lab check, whose mark was a mean miss of 25%. On 36 shifts of a host's atom with one or two known bonds changed, r²SCAN's mean miss was 0.63 eV, or 56% of the measured shifts' mean size (59% in HSE06 and 52% in PBEsol). Of the 34 that were measured at 0.3 eV or more, it gave 33 the right sign and 1 almost no shift, but it gave the smaller shift of Si–H in silicon the wrong sign. All are lines of O, C, Si, Ge or As, so no metal's line was checked, and none was measured at a lone defect in a bulk crystal. They are of the same bond at a surface, at an interface or in a film, where its strain, screening and charge differ. Our shift was too large in 13 of the 14 where our defect was charged (mostly O–H), and too small in 15 of the 22 where it was neutral. On 6 shifts between two forms of a guest, mostly in heavily doped or implanted samples, r²SCAN's mean miss was 2.55 eV (89%), with every sign right. Most of that miss is from two shifts in SiO₂ between forms of opposite charge, which it made about 2.5 times too large.", "known_error": "In our tests in r²SCAN, a cell about twice as large moved 35 shifts at 16 charged defects by a mean 0.02 eV (1.5% of their mean size) and at most 0.08, and 12 shifts at 6 neutral ones by a mean 0.04 eV (6%) and at most 0.15, at a deep defect in silicon. A cutoff of 600 eV with harder PAW files for the light elements moved 20 shifts by a mean 0.01 eV (0.7%). Like atoms' core levels in the perfect cells differ by up to 0.04 eV, and mostly by under 0.01, so a shift of under 0.1 eV means little. Searching 61 defects again, with three times the random moves, found a lower state at 7 of their 183 stable charges (4%).", "notes": ["With one k-point, atoms that should be alike beside a deep defect in silicon can differ in their places and shifts, and the most shifted of them is the one given. ", "In our tests on a few gas molecules, the frozen core of this PAW file for S made S 2p shifts about 6% larger than all-electron ΔSCF's in PySCF.", "In our tests on a few gas molecules, the frozen core of this PAW file for Si made Si 2p shifts about 10% larger than all-electron ΔSCF's in PySCF with bonds to F or Cl, and about 20% with bonds to O."], "lines": [{"line": "S 2p", "atom": "S1", "which": "the defect's own S", "neighbours_in_r²SCAN": "3 Si at 2.31 Å", "against": "the line of S_Si(0) in the same crystal", "note": "With the hole the far atoms feel only part of the charge that they do of a hole in the perfect crystal (69% in r²SCAN, 67% in HSE06 and 72% in PBEsol). So some charge may have fallen towards that hole, or another final state may lie close by, and this shift is less sure. With the hole in the reference the far atoms feel only part of the charge that they do of a hole in the perfect crystal (66% in r²SCAN, 72% in HSE06 and 73% in PBEsol). So some charge may have fallen towards that hole, or another final state may lie close by, and this shift is less sure.", "shift_eV": {"r²SCAN": -0.75, "HSE06": -0.76, "PBEsol": -0.66}, "agreement_between_methods": "The three methods agree on the sign. They span 0.10 eV, or 14% of their mean size.", "parts_in_r²SCAN_eV": {"initial_state": -0.9, "screening": 0.15}, "alignment_and_images_included_in_r²SCAN_eV": 0.04, "reference_sites_in_r²SCAN": [{"neighbours": "4 Si at 2.39 to 2.49 Å"}]}, {"line": "Te 3d", "atom": "Te2", "which": "the defect's own Te", "neighbours_in_r²SCAN": "3 Si at 2.57 Å and 1 S at 3.21 Å", "against": "the line of Te_Si(+2) in the same crystal", "note": "With the hole the far atoms feel only part of the charge that they do of a hole in the perfect crystal (71% in r²SCAN, 73% in HSE06 and 73% in PBEsol). So some charge may have fallen towards that hole, or another final state may lie close by, and this shift is less sure.", "shift_eV": {"r²SCAN": -1.67, "HSE06": -1.72, "PBEsol": -1.51}, "agreement_between_methods": "The three methods agree on the sign. They span 0.21 eV, or 13% of their mean size.", "parts_in_r²SCAN_eV": {"initial_state": -1.64, "screening": -0.03}, "alignment_and_images_included_in_r²SCAN_eV": -0.41, "reference_sites_in_r²SCAN": [{"neighbours": "4 Si at 2.62 Å"}]}, {"line": "Si 2p", "atom": "Si3", "which": "the Si whose bonds the defect changes most, or one of several such, which is on or near a site of its own, 2.3 Å from the nearest part of the defect", "neighbours_in_r²SCAN": "1 S at 2.31 Å and 3 Si at 2.33 to 2.34 Å", "against": "the line of Si in the perfect crystal", "note": "With the hole the far atoms feel only part of the charge that they do of a hole in the perfect crystal (55% in r²SCAN, 58% in HSE06 and 58% in PBEsol). So some charge may have fallen towards that hole, or another final state may lie close by, and this shift is less sure.", "shift_eV": {"r²SCAN": 0.19, "HSE06": 0.16, "PBEsol": 0.25}, "agreement_between_methods": "The three methods agree on the sign. They span 0.09 eV, or 45% of their mean size.", "parts_in_r²SCAN_eV": {"initial_state": 0.63, "screening": -0.44}, "alignment_and_images_included_in_r²SCAN_eV": 0.06, "reference_sites_in_r²SCAN": [{"neighbours": "4 Si at 2.36 Å"}]}], "structure_in_r²SCAN": {"shape": "One S lies 0.78 Å from a 4-fold site of Si, with 3 Si at 2.31 Å. One Te lies on a 4-fold site of Si, with 3 Si at 2.57 Å and 1 S at 3.21 Å. Those two atoms are 3.21 Å apart.", "largest_force_eV_per_Å": 0.01, "triplet_above_the_closed_shell_at_this_structure_and_k_point_eV": 0.21, "nearest_and_most_shifted_atoms": {"columns": "atom, x, y and z (Å from the defect's middle), and initial-state shift (eV; S 2p, Si 2p and Te 3d) from its own site in the perfect crystal, or for one of the defect's own atoms from its reference", "rows": ["S1 0.928 0.928 -0.928 -0.90", "Te2 -0.928 -0.928 0.928 -1.64", "Si3 1.938 -0.886 -1.941 +0.63", "Si4 -0.888 1.938 -1.942 +0.62", "Si5 1.942 1.940 0.891 +0.62", "Si6 -2.408 0.566 2.408 +0.54", "Si7 0.567 -2.408 2.409 +0.54", "Si8 -2.409 -2.408 -0.568 +0.54", "Si9 3.263 3.264 -0.493 -0.01", "Si10 0.493 3.264 -3.264 -0.01", "Si11 3.264 0.493 -3.265 -0.01", "Si12 4.572 1.847 -1.847 +0.03", "Si13 1.847 4.573 -1.847 +0.03", "Si14 1.847 1.847 -4.573 +0.03", "Si15 -3.627 1.848 0.880 +0.15", "Si16 1.848 -3.626 0.880 +0.15", "Si17 3.180 -2.217 -0.463 +0.16", "Si18 -2.218 3.180 -0.463 +0.16"]}, "references": {"S_Si(0)": "One S lies on a 4-fold site of Si, with 4 Si at 2.39 to 2.49 Å.", "Te_Si(+2)": "One Te lies on a 4-fold site of Si, with 4 Si at 2.62 Å."}, "primitive_cell_Å": ["0.0000 2.7221 -2.7221", "-2.7221 -2.7221 0.0000", "0.0000 2.7221 2.7221"], "supercell_matrix": [[-3, -6, -3], [-3, 0, 3], [-3, 0, -3]], "nearest_image_Å": 16.3}, "run_times": ["r²SCAN relaxation in VASP, with core levels and a triplet's single point, 3 runs (216 atoms): 613 to 799 s each on 16 vCPUs (AMD EPYC).", "r²SCAN relaxation of the perfect cell in VASP, with core levels and Bader charges (216 atoms): 466 s on 16 vCPUs (AMD EPYC).", "r²SCAN single point in VASP, and its Bader charges in critic2 (216 atoms): 447 s on 16 vCPUs (Intel Xeon).", "r²SCAN single points without a core hole and with each, in VASP, from a semilocal warm-up, 4 runs (216 atoms): 456 to 1,626 s each on 16 vCPUs (AMD EPYC, Intel Xeon).", "HSE06 single point without a core hole, in VASP, from a semilocal warm-up, 4 runs (216 atoms): 758 to 1,251 s each on 16 vCPUs (AMD EPYC, Intel Xeon).", "HSE06 single point with a core hole, in VASP, from a semilocal warm-up, 6 runs (216 atoms): 796 to 1,518 s each on 16 vCPUs (AMD EPYC).", "PBEsol single points without a core hole and with each, in VASP, from a semilocal warm-up, 4 runs (216 atoms): 215 to 626 s each on 16 vCPUs (AMD EPYC, Intel Xeon).", "PBEsol single point without a core hole, in VASP, from a semilocal warm-up (216 atoms): 156 s on 16 vCPUs (AMD EPYC)."]}